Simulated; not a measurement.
{"formula": "V3MnAl2", "space_group": "P4mm", "property": "electric field gradients and quadrupole couplings", "method": {"name": "r²SCAN", "program": "dft", "known_error": "In our tests on 74 crystals, none a known magnet or with a U, 83 quadrupole couplings lay typically 10% from the measured ones, but small ones can be far off, and in four salts with nearly degenerate d orbitals Fe's Mössbauer splittings were mostly 1.6 to 3 times too large."}, "notes": ["The gradients are for atoms at rest. Vzz is the tensor's principal value of largest size. A coupling is the size of eQVzz/h, for the isotope's tabulated quadrupole moment Q (Stone, IAEA, INDC(NDS)-0833, 2021). A site's number counts its element's sites in the structure's order.", "The gradients are those of the magnetic state, whose order, uneven filling of the orbitals or slight distortion can give a site a gradient or an asymmetry that the structure's symmetry forbids. Where it makes a site's atoms differ, the largest is given. An NQR line leaves out the hyperfine field of that order, which would split it.", "The remaining notes are on the crystal's structure and ground state.", "r²SCAN can give a metal moments that are too large, or that the real one lacks, and can choose the wrong order.", "r²SCAN's large moments on V made several metals' volumes over 5% too large in our tests."], "caution": "Some of these results are doubtful; see the notes after them.", "structure": {"cell": {"a": 3.161, "c": 8.567}, "sites": [["V", "1a", 0, 0, 0], ["V", "1a", 0, 0, 0.3619], ["V", "1b", 0.5, 0.5, 0.5028], ["Mn", "1b", 0.5, 0.5, 0.8541], ["Al", "1a", 0, 0, 0.6775], ["Al", "1b", 0.5, 0.5, 0.1833]], "relaxed_in": "r²SCAN", "starting_structure": "a guess, made by putting other elements into another crystal's structure, and relaxing or resizing it with learned potentials"}, "values": {"sites": {"V1": {"Vzz_1e21_V_per_m2": -2.02, "asymmetry": 0.0, "isotope": "51V", "quadrupole_coupling_size_MHz": 2.53, "highest_NQR_line_MHz": 0.543}, "V2": {"Vzz_1e21_V_per_m2": 0.52, "asymmetry": 0.0, "isotope": "51V", "quadrupole_coupling_size_MHz": 0.652, "highest_NQR_line_MHz": 0.14}, "V3": {"Vzz_1e21_V_per_m2": 0.86, "asymmetry": 0.0, "isotope": "51V", "quadrupole_coupling_size_MHz": 1.08, "highest_NQR_line_MHz": 0.231}, "Mn": {"Vzz_1e21_V_per_m2": -1.23, "asymmetry": 0.0, "isotope": "55Mn", "quadrupole_coupling_size_MHz": 9.83, "highest_NQR_line_MHz": 2.95}, "Al1": {"Vzz_1e21_V_per_m2": -2.02, "asymmetry": 0.0, "Vzz_axis": "along c (towards a neighbouring V)", "isotope": "27Al", "quadrupole_coupling_size_MHz": 7.18, "highest_NQR_line_MHz": 2.15}, "Al2": {"Vzz_1e21_V_per_m2": -1.71, "asymmetry": 0.0, "Vzz_axis": "along c (along its bonds to Mn and V)", "isotope": "27Al", "quadrupole_coupling_size_MHz": 6.08, "highest_NQR_line_MHz": 1.82}}}, "ground_state": {"method": "r²SCAN", "program": "dft", "energy_above_hull_meV_per_atom": 36, "magnetic_order": "ferrimagnetic"}, "notes_on_the_results": {"notes": ["By Löwdin's projections, Al1's p orbital along the axis of Vzz holds 0.97 electrons, and the two across it 0.84 each on average; Al2's p orbital along the axis of Vzz holds 0.98 electrons, and the two across it 0.83 each on average. These counts move charge from anions to cations, so they compare only between sites with like neighbours, and to about 0.03 electron. In our tests an imbalance of under 0.2 electron followed the gradient poorly.", "At V1, V2, V3 and Mn, a coarser mesh of k-points may change the gradient by up to a quarter, or by 0.04 × 10²¹ V/m² where it is small."]}, "run_times": {"this_property": ["r²SCAN single point with electric field gradients, 2 runs (6 atoms, spin-polarised): 38 s (2,250 k-points) and 61 s (4,536 k-points) on 16 vCPUs (AMD EPYC).", "r²SCAN single point (6 atoms, 968 k-points, spin-polarised): 72 s on 4 vCPUs (AMD EPYC).", "Together these used 31 vCPU-minutes."]}}